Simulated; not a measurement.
{"formula": "Rb3YSb2O6", "space_group": "P-3m1", "property": "Mössbauer parameters", "of": {"nucleus": "121Sb"}, "method": {"name": "r²SCAN", "program": "dft", "known_error": "In our tests its isomer shifts missed 16 measured ones by 0.5 mm/s on average, and its quadrupole couplings missed 83 measured ones of various elements, three of them Sb's, by 10% in the median."}, "notes": ["The parameters are for atoms at rest. Velocities are for the γ ray of 37.13 keV. The coupling is eQVzz, for the ground level's tabulated quadrupole moment Q of −543 mb (Stone, IAEA, INDC(NDS)-0833, 2021).", "The isomer shift is against InSb, from the density at the nucleus by a straight line that is fitted to the measured shifts of 16 sites. In our tests that line put InSb itself at +0.47 mm/s, and not at zero. How well it ranks similar crystals hasn't been tested.", "Spin–orbit coupling is left out, which can move the gradients at and beside Sb. In our tests it moved some heavy elements' by next to nothing, and Bi's in Bi₂Se₃ by over half.", "The remaining notes are on the crystal's structure and ground state.", "The gap in r²SCAN is typically 20 to 30% too narrow, by our tests."], "values": {"sites": {"Sb": {"isomer_shift_mm_per_s": 0.64, "quadrupole_coupling_mm_per_s": 13.29, "Vzz_1e21_V_per_m2": -30.3, "asymmetry": 0, "Vzz_axis": "along c"}}}, "structure": {"cell": {"a": 6.128, "c": 7.451}, "sites": [["Rb", "1a", 0, 0, 0], ["Rb", "2d", "1/3", "2/3", 0.3425], ["Y", "1b", 0, 0, 0.5], ["Sb", "2d", "1/3", "2/3", 0.8035], ["O", "6i", 0.1729, 0.8271, 0.68]], "relaxed_in": "r²SCAN", "starting_structure": "a calculated one from the Alexandria database"}, "ground_state": {"method": "r²SCAN", "program": "dft", "energy_above_hull_meV_per_atom": 0, "magnetic_order": "none"}, "notes_on_the_results": {"notes": ["By Löwdin's projections, Sb's valence shell holds 1.51 s and 2.23 p electrons, of which the p orbital along the axis of Vzz holds 1.02 electrons, and the two across it 0.60 each on average. These counts move charge from anions to cations, so they compare only between sites with like neighbours, and to about 0.03 electron. In our tests such counts followed large changes of a gradient, but not always those of about 10%. In a few test crystals an s electron was worth about −19 mm/s of shift, and a p electron +1."]}, "run_times": {"this_property": ["r²SCAN single point with electric field gradients (12 atoms, 144 k-points): 6 s on 4 vCPUs (AMD EPYC).", "r²SCAN single point (12 atoms, 144 k-points): 9 s on 4 vCPUs (AMD EPYC).", "Together these used 60 vCPU-seconds."]}}